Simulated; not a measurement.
{"formula": "NiRuGe4", "space_group": "I4/mcm", "property": "orbital make-up of the electronic states", "method": {"name": "r²SCAN, with Löwdin's projections of the states", "program": "our DFT code", "known_error": "In our tests on 61 crystals, our DFT code and VASP agreed within 0.05 eV on a centre and 1 point on a share nine times in ten, but another choice of orbitals often changes a share by 10 to 60% of itself, and typically moves a centre by 0.1 eV, or by 0.3 for an early metal's d and 0.7 for a metal's p."}, "notes": ["Our DFT code projects the states on free atoms' orbitals, made orthogonal by Löwdin's method, and our own script averages over energy, so counts and shares are approximate.", "A shell's centre is the mean energy of the middle 80% of its filled states, over all its element's atoms, and its marks are the means around their 10% and 90% points. Its count includes its share of the bonds, so a formally empty shell has one too.", "Energies are from the Fermi level, and states are counted down to −12 eV, or −17 for Ge 4s and Ge 4p. A shell may have gaps between its marks, so its centre is a mean and needn't be a level. Weight in a distant band can pull a mark far out, and the centre too.", "Densities of states are of both spins, and are converged to about 5%, except beside narrow peaks and in dips. Those at the Fermi level are averaged over about 0.1 eV, so beside a steep edge they take in its tail.", "The rest of the states lies in shells that aren't named, such as most elements' outer s, or in no orbital, as between the atoms. Most metals' empty p shells aren't projected on, so their neighbours' counts and shares take in part of that weight."], "structure": {"cell": {"a": 5.862, "c": 10.49}, "sites": [["Ni", "4c", 0, 0, 0], ["Ru", "4a", 0, 0, 0.25], ["Ge", "16l", 0.1528, 0.6528, 0.1268]], "relaxed_in": "r²SCAN", "starting_structure": "a calculated one from the Alexandria database"}, "values": {"filled_shells": {"Ni 3d": {"electrons_per_atom": 8.9, "centre_eV": -2.15, "lower_mark_eV": -3.8, "upper_mark_eV": -0.9}, "Ru 4d": {"electrons_per_atom": 7.5, "centre_eV": -2.96, "lower_mark_eV": -6.1, "upper_mark_eV": -0.9}, "Ge 4s": {"electrons_per_atom": 1.4, "centre_eV": -8.78, "lower_mark_eV": -12.1, "upper_mark_eV": -3.4}, "Ge 4p": {"electrons_per_atom": 2.6, "centre_eV": -4.2, "lower_mark_eV": -9.7, "upper_mark_eV": -1.1}}, "states_at_the_fermi_level_per_eV_per_atom": 0.37, "mean_states_per_eV_per_atom_in_ranges_from_the_fermi_level": {"−1.5 to 0 eV": 0.65, "−0.3 to 0 eV": 0.41, "0 to 0.3 eV": 0.37, "0 to 1.5 eV": 0.34}, "shares_at_the_fermi_level_percent": {"Ge 4p": 38, "Ni 3d": 26, "Ru 4d": 25, "Ge 4s": 7, "the rest": 4}, "states_at_the_fermi_level_per_eV_per_atom_of_its_element": {"Ni 3d": 0.57, "Ru 4d": 0.55, "Ge 4s": 0.039, "Ge 4p": 0.21}}, "ground_state": {"method": "r²SCAN", "program": "our DFT code", "energy_above_hull_meV_per_atom": 136, "magnetic_order": "none"}, "notes_on_the_results": {"notes": ["Within 1.5 eV of the Fermi level the density of states, per eV and atom and averaged over about 0.1 eV, is highest (1.24) at −1.20 eV. Within 1.5 eV of the Fermi level it is lowest (0.26) at +0.95 eV."]}, "run_times": {"this_property": ["Our DFT code, r²SCAN single point with density of states (12 atoms, 7×7×7 k-mesh, 13×13×13 k-mesh for the density of states): 21 s on 16 vCPUs (Intel Xeon)."]}}